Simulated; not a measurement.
{"formula": "GdCo12B6", "space_group": "R-3m", "property": "Bader charges", "method": {"name": "r²SCAN, with Bader's analysis of the density", "program": "our DFT code", "known_error": "In our tests on over 100 crystals, our DFT code's and VASP's mean charges of an element differed by 0.01 e in the median, and by about 0.3 e at most, in perchlorates, where our DFT code's match a calculation with all the electrons."}, "notes": ["Sites are numbered by element in the order of the structure's list, and are given only where an element's atoms differ by 0.05 e or more.", "A Bader charge is not an oxidation state: in a salt it's usually smaller, and in an alloy it also counts how the atoms share the space.", "Our own script averages the atoms' charges, and gives any maximum of the density on a bond between two like atoms of a non-metal or metalloid to those atoms.", "Electrons between the atoms, as in an electride, count as an atom's unless the density has a maximum there.", "The remaining notes are on the crystal's structure and ground state.", "r²SCAN puts the magnetic metals Cr, Fe and Co too low in energy beside many of their compounds, so one that has been made can seem unstable, most of all where that element is among its competing phases.", "r²SCAN can give a metal moments that are too large, or that the real one lacks, and can choose the wrong order."], "structure": {"cell": {"a": 9.357, "c": 7.363}, "sites": [["Gd", "3a", 0, 0, 0], ["Co", "18g", 0.367, 0, 0.5], ["Co", "18h", 0.0908, 0.9092, 0.3676], ["B", "18h", 0.1488, 0.8512, 0.6208]], "relaxed_in": "r²SCAN", "starting_structure": "a calculated one from the Materials Project"}, "values": {"mean_charges_e": {"Gd": 1.72, "Co": 0.05, "B": -0.38}, "charges_of_unlike_sites_e": {"Co1": -0.03, "Co2": 0.12}, "mean_basin_volumes_Å3": {"Gd": 16.1, "Co": 10.3, "B": 7.8}}, "ground_state": {"method": "r²SCAN", "program": "our DFT code", "energy_above_hull_meV_per_atom": 13, "magnetic_order": "ferrimagnetic"}, "run_times": {"this_property": ["Our DFT code, r²SCAN single point with Bader charges (19 atoms, 640 k-points, spin-polarised): 91 s on 16 vCPUs (AMD EPYC)."]}}